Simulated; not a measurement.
{"formula": "CaPb(CO3)2", "space_group": "R-3", "property": "spin–orbit splittings at the band edges", "method": {"name": "r²SCAN with spin–orbit coupling", "program": "dft", "known_error": "In our tests on 11 semiconductors with no atom heavier than tellurium, r²SCAN's split-off energies were typically 5% under the measured ones (in Carrier and Wei, arXiv:cond-mat/0403409), while its gaps are usually too narrow, and its spin splittings have had only one test against measurement (Sakano et al., arXiv:1205.3005)."}, "notes": ["The bands, and so the gap, were made self-consistent with spin–orbit coupling, with no atom moved.", "The crystal has an inversion, which with time reversal keeps every level twofold, so no band's spins are split.", "Coordinates of k are in the reciprocal axes of the conventional cell.", "The remaining notes are on the crystal's structure and ground state.", "The gap in r²SCAN is typically 20 to 30% too narrow, by our tests.", "With spin–orbit coupling a gap in r²SCAN is usually too narrow, so it needn't be nearer the real one than the gap without."], "values": {"r²SCAN_gap_without_the_coupling_eV": 4.63, "r²SCAN_gap_with_the_coupling_eV": 4.05, "valence_top_at": "near k = (0.12, 0.17, 0.58)", "conduction_bottom_at": "zone-boundary point k = (0.5, 0, 0.5)", "valence_spin_splitting_meV": 0, "valence_spin_splitting_coefficient_α_eV_Å": 0, "conduction_spin_splitting_meV": 0, "conduction_spin_splitting_coefficient_α_eV_Å": 0}, "structure": {"cell": {"a": 5.15, "c": 17.542}, "sites": [["Ca", "3a", 0, 0, 0], ["Pb", "3b", 0, 0, 0.5], ["C", "6c", 0, 0, 0.2531], ["O", "18f", 0.0371, 0.2663, 0.7473]], "relaxed_in": "r²SCAN", "starting_structure": "a calculated one, made by putting other elements into a structure from the Materials Project or the Crystallography Open Database and relaxing it with the learned potential PET-OMat"}, "ground_state": {"method": "r²SCAN", "program": "dft", "energy_above_hull_meV_per_atom": 10, "magnetic_order": "none"}, "notes_on_the_results": {"notes": ["Without the coupling, the conduction edge at the zone-boundary point k = (0.5, 0, 0.5) has three levels within 1.30 eV. With it, the second pair of levels there lies 1.46 eV higher than the first, and the third 2.09 eV higher. The closest fit to one threefold level has a split-off energy of 1.42 eV. That doesn't count as a value, since levels so far apart may be unrelated, and fit by chance.", "Without the coupling, the valence edge isn't a threefold level that lies clear of the other bands, so it gets no split-off energy."]}, "run_times": {"this_property": ["r²SCAN+SOC single point with band energies (10 atoms, 81 k-points, with a search for the band edges over many further k-points): 7 s on 16 vCPUs (Intel Xeon)."]}}